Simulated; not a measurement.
{"formula": "Ba2LaFeO5", "space_group": "P2_1/c", "property": "refractive index and optical absorption", "method": {"name": "r²SCAN+U by independent particles, moved to HSE06's gap, without excitons, local fields, phonons or spin–orbit coupling", "program": "dft", "known_error": "We have no test on magnets, and in our tests on 54 other crystals with direct gaps over 1.2 eV, it missed the refractive index measured below the gap by 3% on average."}, "notes": ["In a magnet one shift for all transitions is crude, and those within an ion's own shell, which colour many such crystals, are missing. r²SCAN+U misplaces the f levels of La, so the transitions from or to them are unreliable.", "The onsets share the error of HSE06's gap. In our tests on 44 magnetic insulators of 3d metals, HSE06 missed the measured gap, mostly an edge of absorption, by 0.7 eV on average, and was usually too wide.", "The remaining notes are on the crystal's structure and ground state.", "In our tests on oxides, the gap in r²SCAN with a U missed measured ones by 0.5 eV on average, and was about as often too wide as too narrow.", "r²SCAN+U can choose the wrong magnetic order, or give one to a crystal that really has none."], "values": {"refractive_index_at_long_wavelengths": 1.95, "electronic_permittivity": 3.8, "refractive_index_at_589_nm": 1.99, "refractive_index_at_589_nm_by_polarisation": {"along b": 1.98, "at 30° from a": 1.99, "at 59° from c": 2.01}, "birefringence_at_long_wavelengths": 0.027, "birefringence_at_589_nm": 0.029, "abbe_number": 31, "onset_of_direct_absorption_at_1_per_μm_eV": 4.58, "onset_above_band_gap_eV": 0.18, "onset_of_direct_absorption_at_10_per_μm_eV": 5.05, "direct_absorption_at_589_nm_per_μm": 0, "efficiency_of_an_ideal_solar_cell_0.5_μm_thick_by_direct_absorption_percent": 0.0}, "structure": {"cell": {"a": 7.789, "b": 6.21, "c": 14.976, "beta": 119.14}, "sites": [["Ba", "4e", 0.0997, 0.244, 0.1221], ["Ba", "4e", 0.351, 0.7446, 0.3141], ["La", "4e", 0.1792, 0.2387, 0.8846], ["Fe", "4e", 0.3358, 0.7248, 0.0781], ["O", "4e", 0.0264, 0.5222, 0.7683], ["O", "4e", 0.1281, 0.7134, 0.6067], ["O", "4e", 0.2772, 0.6129, 0.4614], ["O", "4e", 0.3146, 0.0725, 0.5456], ["O", "4e", 0.4122, 0.2188, 0.8105]], "relaxed_in": "r²SCAN+U (U = 2.5 eV on Fe)", "starting_structure": "a guess, made by putting other elements into another crystal's structure, and relaxing or resizing it with learned potentials"}, "ground_state": {"method": "r²SCAN+U", "program": "dft", "energy_above_hull_meV_per_atom": 4, "magnetic_order": "antiferromagnetic"}, "notes_on_the_results": {"notes": ["Every transition is moved up by 1.09 eV, which makes the least direct gap 4.43 eV, as in HSE06. The band gap in HSE06 is 4.40 eV, and without phonons nothing is absorbed between the two.", "The transition across r²SCAN+U's least direct gap, at Γ, is forbidden or nearly so: its Kane energy 2|p|²/m is under 0.01 eV. The first transition at that point whose mean Kane energy is 1 eV or more lies 0.97 eV higher.", "The polarisations' onsets lie close together: their spread, from where one reaches 1 per μm to where all do, is 0.04 eV.", "Up to 11 eV, the mean ε₂, smoothed by 0.1 eV, has peaks of 2.9 at 5.5 eV and 5.3 at 8.0 eV."]}, "run_times": {"this_property": ["HSE06 single point with band energies (36 atoms, 8 k-points, bands at 6 k-points, spin-polarised): 2.5 min on 16 vCPUs (AMD EPYC).", "r²SCAN+U single point with independent-particle optics (36 atoms, 60 k-points, 30-point k-mesh for the optics, 388 bands, k·p interpolation between the k-points, spin-polarised): 3.6 min on 16 vCPUs (AMD EPYC).", "r²SCAN+U single point with independent-particle optics (36 atoms, 60 k-points, 1 k-point for the optics, 170 empty bands, spin-polarised): 4.1 min on 16 vCPUs (AMD EPYC).", "Together these used 2.7 vCPU-hours."]}}